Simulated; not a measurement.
{"formula": "Hf2Ni2Be15", "space_group": "R-3m", "property": "Bader charges", "method": {"name": "r²SCAN, with Bader's analysis of the density", "program": "our DFT code", "known_error": "In our tests on over 100 crystals, our DFT code's and VASP's mean charges of an element differed by 0.01 e in the median, and by about 0.3 e at most, in perchlorates, where our DFT code's match a calculation with all the electrons."}, "notes": ["A Bader charge is not an oxidation state: in a salt it's usually smaller, and in an alloy it also counts how the atoms share the space.", "Our own script averages the atoms' charges, and gives any maximum of the density on a bond between two like atoms of a non-metal or metalloid to those atoms.", "Electrons between the atoms, as in an electride, count as an atom's unless the density has a maximum there.", "The values leave out spin–orbit coupling."], "caution": "Some of these results are doubtful; see the notes after them.", "values": {"mean_charges_e": {"Hf": 1.45, "Ni": -3.96, "Be": null}, "mean_basin_volumes_Å3": {"Hf": 14.1, "Ni": 24.2, "Be": 4.3}, "electrons_outside_the_atoms_per_formula_unit": null}, "structure": {"cell": {"a": 7.535, "c": 11.005}, "sites": [["Hf", "6c", 0, 0, 0.3431], ["Ni", "6c", 0, 0, 0.1058], ["Be", "9d", 0.5, 0, 0.5], ["Be", "18f", 0.2815, 0, 0], ["Be", "18h", 0.1662, 0.8338, 0.1758]], "relaxed_in": "r²SCAN", "starting_structure": "a calculated one from the Open Quantum Materials Database"}, "ground_state": {"method": "r²SCAN", "program": "our DFT code", "energy_above_hull_meV_per_atom": 15, "magnetic_order": "none"}, "notes_on_the_results": {"notes": ["The density has maxima away from the nuclei, whose 10.32 electrons per formula unit belong to no atom.", "Some are so faint that a small change of the density could remove them. Be has +1.02 e with them and about +0.34 without, so its charge is not settled.", "The basins leave out 22% of the cell, where the density is under 0.001 electrons per bohr³ or belongs to no atom."]}, "run_times": {"this_property": ["Our DFT code, r²SCAN single point with Bader charges (19 atoms, 9×9×9 k-mesh): 8.6 min on 16 vCPUs (Intel Xeon)."]}}